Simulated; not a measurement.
{"film": "amorphous In–Ga oxide (In:Ga = 1:5)", "defect": "an oxygen vacancy", "method": "Plane-wave PAW DFT in VASP 6.6.1, with the potentials In_d, Ga_d_GW, Zn, O and H, at 450 eV, in a periodic amorphous cell of about 72 metal atoms, made self-consistent at the one k-point (¼, ¼, ¼). Each run begins with a rough one in PBEsol, which in a charged cell gives a BRMIX warning, as it starts from neutral atoms. Every run is a single point at a structure that r²SCAN relaxed in our DFT code, in a cell that a learned potential had quenched. A defect's structure is a minimum from a search about one site. It needn't be the lowest there, nor its charge the stable one. The cell has one defect for about 100 O, and a uniform background cancels any charge. Its O are matched to the perfect film's by the least movement, which also names any vacant site, and a distance from the defect is from the nearest of that site and its H. The O K edge is the absorption of X-rays by one O's 1s electron, in the dipole approximation, as the mean of three polarisations. The cell is made self-consistent, without spin, with a whole 1s electron or half of one taken from that O and from the cell, in the meta-GGA r²SCAN or LAK. With that density held, the empty levels are found at four special k-points. A line's energy is its level, plus the cost in total energy of the whole hole in the same functional, plus one constant for each method, which puts crystalline ZnO's highest peak at 537.6 eV, the median of seven published spectra, which span 1.1 eV. Lines are Gaussians, 1 eV wide at half height, and there are no vibrations or excitations of a second electron. Everything is for 528 to 548 eV. The edge is where the cross-section first reaches 0.25 Mb, the mean energy is weighted by it, and a peak is a maximum that stands out by 3% of the highest. An initial-state shift is the depth of r²SCAN's 1s level with no hole, less the mean in the perfect cell. For that, the levels of the half of the atoms that lie furthest from the defect are aligned with the perfect cell's. The O is the hydroxyl's, or at a vacancy the one within 4 Å whose level the vacancy changes most, up or down. It's compared with the O at the same site of the perfect film. A film's spectrum would be the mean over all its O. The initial-state shifts aren't corrected for the charged defect's periodic images or background. In, Ga and Zn count as bonded to O within 2.65, 2.35 and 2.5 Å, and to H within 2.45, 2.2 and 2.25, and H to O within 1.3.", "film's_making": "The film is modelled by 8 cubic, periodic and stoichiometric cells of 180 atoms, with no surface and no hydrogen of their own. A learned potential cooled each from a melt, at 10 K/ps from 1,900 to 700 K, at no pressure. r²SCAN relaxed the cells to zero pressure, though a cube keeps a shear stress of about 1 GPa, and aged them: it put a vacancy (neutral, and +2) or a proton at each O, or a hydride beside each metal atom, relaxed, undid that and relaxed again, and kept any form that was over 0.04 eV lower with no O–O or metal–metal bond. A wider search can still find lower ones. A sputtered or ALD film isn't made so, and its structure may differ.", "known_errors": "At three sites in r²SCAN with a whole hole, a 3×3×3 mesh in place of the four k-points changed the cross-section by 1% on average, and moved the edge and peaks by at most 0.1 eV, though a faint peak can come or go. No larger cell was tried, and no second code has repeated a spectrum.", "lab_check": "Six measured peaks of crystalline β-Ga₂O₃, In₂O₃ and Mg(OH)₂ were compared with our nearest ones. On the scale that we had fixed beforehand, from the highest peaks of ZnO and MgO, r²SCAN's with a whole hole were 1.0 eV off on average, or 30% of the peaks' spacing, which misses our bar of 15%. That matched different peaks of MgO, so after seeing the spectra we set the scale here on ZnO alone. On it the miss is 0.5 eV (15%) with a whole hole in either functional, which is no fresh test. Half a hole does as well on the oxides, but gives no separate first peak in the hydroxide. The heights weren't checked, and we found no measured spectrum of a film like these or of a defect.", "series": "O K edges: oxygen vacancies in amorphous In–Ga oxide (In:Ga = 1:5)", "cell": {"name": "cell 1, site 114", "atoms_with_no_defect": "In12 Ga60 O108", "side_Å": 12.97, "film's_density_g/cm³": 5.5}, "charge": "+2", "metals_about_the_vacant_site_in_the_perfect_film": "Ga3", "atoms_within_4_Å_of_the_defect_or_described_below,_by_their_numbers_in_this_cell,_xyz_in_Å": "the vacant site: 0.00 0.00 0.00; O 120: 1.29 0.75 0.79; Ga 36: 1.48 -0.26 -0.83; O 87: -0.01 -0.13 -1.92; Ga 38: 0.19 0.03 2.11; Ga 52: -1.46 0.88 -1.34; O 146: 1.01 -2.04 -0.58; Ga 12: -0.73 -1.90 -1.34; O 104: -2.19 -0.82 -0.76; O 108: -0.43 2.45 -1.21; O 114: -1.58 0.38 2.36; O 172: 0.30 -1.86 2.31; Ga 19: 1.54 2.72 0.49; O 92: -2.66 1.75 -0.08; O 142: -1.29 -3.22 -0.02; O 148: 2.11 2.51 -1.25; O 130: 3.10 -0.14 -1.63; O 99: 0.04 3.25 1.36; Ga 39: -0.23 -3.41 1.48; In 3: -3.61 0.42 1.18; O 147: 1.30 0.04 3.67", "about_this_form": ["A wider search in r²SCAN has since found a lower form at this site and charge."], "O": "atom 120", "is": "the most changed O within 4 Å", "neighbours_(and_how_many_O_each_metal_has)": "Ga at 1.87 Å (4 O), Ga at 1.93 Å (4 O), Ga at 2.01 Å (4 O)", "from_the_defect_Å": 1.69, "in_the_perfect_film": "Ga at 1.85 Å (4 O), Ga at 1.93 Å (5 O), Ga at 1.96 Å (5 O)", "moved_from_there_Å": 1.06, "initial-state_shift_in_r²SCAN_eV": 1.1, "of_which_the_change_from_the_perfect_film_eV": 1.36, "absorption_in_the_perfect_film": {"cross-section_in_Mb_at_every_0.5_eV_from_528_eV": {"r²SCAN, whole hole": "0.00 0.00 0.00 0.00 0.00 0.00 0.01 0.03 0.09 0.20 0.40 0.85 1.30 1.32 1.02 0.82 0.80 0.79 0.70 0.65 0.61 0.56 0.48 0.43 0.39 0.44 0.60 0.70 0.69 0.63 0.54 0.49 0.55 0.57 0.50 0.42 0.40 0.41 0.40 0.38 0.36", "r²SCAN, half a hole": "0.00 0.00 0.00 0.00 0.00 0.00 0.02 0.05 0.09 0.16 0.31 0.61 0.96 1.16 1.12 1.08 1.09 0.97 0.81 0.77 0.78 0.71 0.61 0.52 0.47 0.53 0.66 0.81 0.87 0.78 0.63 0.62 0.68 0.66 0.59 0.54 0.52 0.50 0.46 0.44 0.45", "LAK, whole hole": "0.00 0.00 0.00 0.00 0.00 0.00 0.01 0.03 0.11 0.22 0.46 0.92 1.32 1.28 0.99 0.79 0.77 0.74 0.66 0.62 0.59 0.51 0.42 0.38 0.36 0.41 0.55 0.67 0.69 0.63 0.54 0.50 0.54 0.55 0.46 0.40 0.39 0.40 0.41 0.38 0.36"}, "peaks_in_eV_(and_Mb)": {"r²SCAN, whole hole": "534.2 (1.38), 541.6 (0.70), 544.4 (0.58)", "r²SCAN, half a hole": "534.6 (1.17), 541.9 (0.87), 544.1 (0.68)", "LAK, whole hole": "534.2 (1.36), 541.8 (0.70), 544.3 (0.56)"}, "edge_eV": {"r²SCAN, whole hole": 532.66, "r²SCAN, half a hole": 532.85, "LAK, whole hole": 532.58}, "mean_energy_eV": {"r²SCAN, whole hole": 539.12, "r²SCAN, half a hole": 539.51, "LAK, whole hole": 539.06}}, "absorption_with_the_defect": {"cross-section_in_Mb_at_every_0.5_eV_from_528_eV": {"r²SCAN, whole hole": "0.00 0.00 0.00 0.00 0.00 0.00 0.00 0.01 0.07 0.15 0.35 0.83 1.39 1.67 1.47 0.94 0.66 0.66 0.70 0.77 0.76 0.71 0.63 0.54 0.53 0.53 0.48 0.43 0.46 0.47 0.39 0.33 0.32 0.33 0.32 0.30 0.30 0.29 0.30 0.31 0.34", "r²SCAN, half a hole": "0.00 0.00 0.00 0.00 0.00 0.00 0.00 0.01 0.05 0.15 0.27 0.52 0.97 1.41 1.56 1.30 0.99 0.87 0.93 0.98 0.98 0.86 0.76 0.74 0.73 0.69 0.62 0.63 0.68 0.61 0.48 0.42 0.42 0.40 0.36 0.35 0.33 0.33 0.33 0.36 0.37", "LAK, whole hole": "0.00 0.00 0.00 0.00 0.00 0.00 0.00 0.02 0.08 0.16 0.43 0.99 1.43 1.56 1.34 0.87 0.65 0.65 0.68 0.72 0.69 0.67 0.59 0.52 0.49 0.51 0.47 0.42 0.44 0.46 0.39 0.33 0.33 0.32 0.31 0.30 0.30 0.29 0.29 0.30 0.33"}, "peaks_in_eV_(and_Mb)": {"r²SCAN, whole hole": "534.5 (1.67), 537.6 (0.78)", "r²SCAN, half a hole": "534.9 (1.57), 537.7 (0.99), 542.0 (0.68)", "LAK, whole hole": "534.5 (1.56), 537.5 (0.72), 542.3 (0.46)"}, "edge_eV": {"r²SCAN, whole hole": 532.81, "r²SCAN, half a hole": 532.92, "LAK, whole hole": 532.74}, "mean_energy_eV": {"r²SCAN, whole hole": 538.39, "r²SCAN, half a hole": 538.81, "LAK, whole hole": 538.34}}, "change_from_the_perfect_film_eV": {"edge": {"r²SCAN, whole hole": 0.15, "r²SCAN, half a hole": 0.07, "LAK, whole hole": 0.16}, "mean energy": {"r²SCAN, whole hole": -0.73, "r²SCAN, half a hole": -0.7, "LAK, whole hole": -0.72}}, "run_times": ["r²SCAN ground state, with core levels and field gradients, in VASP, 2 runs (179 to 180 atoms): 571 to 590 s each on 16 vCPUs (Intel Xeon).", "r²SCAN single point with a core hole, and its absorption at that density, in VASP, 2 runs (179 to 180 atoms): 2,960 to 3,058 s each on 16 vCPUs (AMD EPYC).", "r²SCAN single point with half a core hole, and its absorption at that density, in VASP, 2 runs (179 to 180 atoms): 2,326 to 3,686 s each on 16 vCPUs (AMD EPYC, Intel Xeon).", "LAK single point with a core hole, and its absorption at that density, in VASP, 2 runs (179 to 180 atoms): 3,193 to 3,283 s each on 16 vCPUs (AMD EPYC).", "LAK ground state, with core levels and field gradients, in VASP, 2 runs (179 to 180 atoms): 637 to 992 s each on 16 vCPUs (AMD EPYC)."]}